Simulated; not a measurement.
{"material": "amorphous Si₇₅Zr₂₅ oxynitride with 70% N", "family": "silicate glasses and oxynitrides", "design": {"base": "Si", "second": "Zr", "second_percent": 25, "third": null, "third_percent": 0, "fourth": null, "fourth_percent": 0, "nitrogen": 70}, "nominal_atomic_percent": {"N": 41.79, "O": 17.91, "Si": 30.22, "Zr": 10.07}, "method": "One cell of this glass, which learned potentials quenched from the melt and DFT then relaxed. One cell's values scatter about the glass's. Springs kept the hot anions from pairing. So fast a quench leaves more disorder than a real glass has, and the composition may really crystallise or unmix. VASP then calculated the cells in r²SCAN+rVV10 at one k-point, without spin. A cell counts as relaxed if no force is over 0.15 eV/Å. A learned potential proposes how the ions follow a strain or a field, and directions in which it slides are pinned. That can leave one cell's modulus a fifth too high. The moduli are Voigt's averages, an upper bound. Neighbours are counted within 1.32 times the cation's usual distance to its three nearest anions, and their means are over the cations. The mean bond length averages each kind of bond's median. The formation energy is from the elements' crystals and molecules, whose runs had their own cutoff and k-meshes, with no correction. The electrons' responses are plain r²SCAN's. The spectrum is of independent electrons on a finer mesh, with the empty bands raised by HSE06's shift. Tauc's line is fitted where α is 30,000 to 200,000 per cm, and no gap is given where it ends well below the cells' lowest transitions. The index is at 633 nm, from ε∞ in a finite field, with that spectrum's dispersion.", "check_against_measurements": {"summary": "Against measurements on dense films and bulk glasses of oxides and oxynitrides, this method's mean error, and its root-mean-square error in a change, were: density 1% low and 5% (45 cases); Young's modulus 18% low and 21% (29 cases); index 1% high and 3% (34 cases); dielectric constant κ 3% low and 37% (76 cases); Tauc gap 13% low and 23% (31 cases, and 1 with no value). Over amorphous materials of all sorts, they were 1% high and 2% for 50 bond lengths, and 1% high and 13% for 53 coordination numbers. No formation energy or thermal conductivity was compared.", "properties": {"density": {"bar": "met", "least_change_taken_as_resolved": "12%"}, "Young's modulus": {"bar": "missed, with an error in a change of 21% (23% among films), against a bar of 11% and 64% for predicting no change", "least_change_taken_as_resolved": "26%"}, "refractive index": {"bar": "missed, with an error in a change of 4.1% among films, against a bar of 3.5% and 19% for predicting no change", "least_change_taken_as_resolved": "7%"}, "dielectric constant κ": {"bar": "missed, with an error in a change of 37% (45% among films), against a bar of 15% and 90% for predicting no change", "least_change_taken_as_resolved": "57%"}, "Tauc gap": {"bar": "missed, with an error in a change of 23%, against a bar of 9% and 39% for predicting no change", "least_change_taken_as_resolved": "26%"}, "mean bond length": {"bar": "missed, with an error in a change of 2.7% among films, against a bar of 2% and 22% for predicting no change", "least_change_taken_as_resolved": "4%"}, "mean coordination number": {"bar": "missed, with an error in a change of 13% (15% among films), against a bar of 10% and 69% for predicting no change", "least_change_taken_as_resolved": "17%"}}}, "atoms_in_the_cell": {"N": 42, "O": 17, "Si": 30, "Zr": 10}, "density_g_per_cm3": 3.676, "youngs_modulus_gpa": 176.261, "mean_coordination": 4.425, "mean_bond_length_angstrom": 1.876, "formation_energy_ev_per_atom": -1.718, "static_dielectric_constant": 12.314, "refractive_index": 2.14, "tauc_gap_ev": 3.608, "bulk_modulus_gpa": 147.405, "shear_modulus_gpa": 67.756, "electronic_dielectric_constant": 4.384, "hse06_gap_between_levels_at_gamma_ev": 3.458, "failures": [], "structure_from_the_learned_potential": {"cubic_cell_side_angstrom": 10.576, "positions_angstrom": {"N": [[4.138, 8.041, 4.026], [8.705, 3.355, 0.816], [8.778, 5.769, 3.025], [1.903, 9.296, 4.06], [7.228, 2.658, 9.377], [5.659, 1.401, 7.486], [4.096, 0.086, 5.437], [1.396, 3.565, 1.919], [5.086, 9.443, 8.175], [5.501, 5.21, 4.06], [6.402, 9.627, 2.931], [7.946, 8.389, 8.679], [7.414, 3.462, 4.293], [8.131, 7.16, 0.711], [2.44, 8.84, 9.433], [3.306, 5.524, 2.406], [3.21, 8.234, 6.461], [9.966, 9.133, 0.012], [0.232, 6.521, 1.487], [2.952, 2.604, 6.276], [8.255, 0.888, 3.726], [9.492, 8.613, 2.764], [9.184, 5.155, 6.093], [0.205, 0.292, 2.329], [9.734, 3.59, 8.501], [4.409, 10.323, 0.89], [2.165, 3.113, 8.779], [4.519, 1.965, 9.89], [5.007, 4.196, 8.512], [5.899, 6.893, 9.712], [2.133, 0.672, 0.176], [2.018, 1.499, 3.976], [5.901, 6.818, 7.224], [9.22, 2.254, 6.09], [9.965, 2.85, 3.359], [9.494, 10.297, 7.682], [0.005, 7.648, 8.104], [6.046, 4.948, 1.225], [4.073, 2.7, 1.699], [1.698, 8.656, 1.314], [0.818, 1.216, 7.508], [5.518, 7.226, 1.928]], "O": [[3.452, 5.2, 5.957], [1.486, 4.034, 4.576], [6.718, 7.546, 4.433], [1.166, 4.769, 7.057], [6.779, 1.23, 1.446], [9.069, 8.122, 5.983], [3.595, 6.694, 8.513], [6.81, 9.927, 5.887], [1.047, 6.7, 4.56], [4.747, 2.44, 4.412], [0.836, 5.324, 9.707], [7.221, 3.785, 7.028], [3.203, 0.591, 8.124], [10.421, 0.101, 5.091], [7.1, 9.627, 0.263], [9.65, 1.356, 10.176], [3.325, 4.533, 0.004]], "Si": [[2.302, 1.853, 7.628], [6.112, 10.283, 1.414], [4.715, 0.648, 8.724], [2.774, 9.655, 0.376], [2.982, 4.062, 1.565], [3.43, 1.606, 4.959], [5.079, 5.945, 8.532], [8.699, 2.34, 4.459], [6.342, 8.011, 8.416], [9.257, 7.082, 2.068], [3.437, 8.34, 8.125], [0.057, 9.319, 1.655], [0.804, 4.186, 8.601], [3.249, 9.17, 5.029], [5.668, 8.187, 3.278], [4.992, 5.666, 2.423], [1.124, 2.894, 3.456], [6.515, 6.541, 0.691], [0.995, 0.095, 3.854], [5.505, 10.561, 6.486], [9.257, 8.65, 7.581], [5.805, 3.574, 4.205], [10.092, 0.814, 6.553], [8.899, 3.727, 6.948], [8.868, 2.782, 9.779], [3.613, 1.356, 0.745], [3.694, 3.501, 9.41], [2.279, 4.147, 5.955], [6.266, 2.966, 8.04], [8.308, 8.616, 10.357]], "Zr": [[0.868, 7.341, 10.058], [1.993, 7.242, 2.936], [10.072, 4.519, 1.825], [4.597, 6.725, 5.624], [0.018, 6.624, 6.228], [7.727, 5.649, 4.657], [9.083, 1.419, 1.888], [6.227, 3.003, 0.614], [8.1, 9.536, 4.274], [0.448, 0.131, 9.285]]}}, "structure_relaxed_by_dft": {"cubic_cell_side_angstrom": 10.571, "positions_angstrom": {"N": [[4.135, 8.031, 4.028], [8.693, 3.35, 0.82], [8.798, 5.753, 3.029], [1.908, 9.285, 4.041], [7.206, 2.659, 9.378], [5.653, 1.404, 7.483], [4.096, 0.083, 5.429], [1.408, 3.564, 1.912], [5.076, 9.444, 8.18], [5.51, 5.22, 4.058], [6.394, 9.647, 2.943], [7.943, 8.376, 8.675], [7.415, 3.467, 4.29], [8.129, 7.151, 0.707], [2.43, 8.835, 9.426], [3.314, 5.529, 2.415], [3.196, 8.233, 6.458], [9.956, 9.126, 0.007], [0.228, 6.542, 1.49], [2.943, 2.593, 6.279], [8.259, 0.892, 3.716], [9.468, 8.613, 2.759], [9.186, 5.142, 6.076], [0.209, 0.285, 2.318], [9.721, 3.596, 8.5], [4.407, 10.322, 0.877], [2.162, 3.115, 8.785], [4.512, 1.971, 9.881], [5.001, 4.199, 8.489], [5.895, 6.887, 9.704], [2.126, 0.67, 0.178], [2.02, 1.496, 3.962], [5.888, 6.825, 7.219], [9.217, 2.248, 6.085], [9.964, 2.856, 3.346], [9.497, 10.268, 7.661], [10.565, 7.609, 8.113], [6.053, 4.953, 1.228], [4.078, 2.699, 1.708], [1.694, 8.647, 1.305], [0.795, 1.231, 7.529], [5.525, 7.237, 1.926]], "O": [[3.463, 5.188, 5.982], [1.49, 4.027, 4.577], [6.726, 7.554, 4.423], [1.164, 4.765, 7.061], [6.783, 1.225, 1.43], [9.072, 8.09, 5.979], [3.58, 6.69, 8.509], [6.806, 9.908, 5.897], [1.051, 6.685, 4.55], [4.739, 2.452, 4.42], [0.832, 5.301, 9.735], [7.222, 3.786, 7.028], [3.185, 0.589, 8.124], [10.433, 0.099, 5.091], [7.08, 9.6, 0.263], [9.633, 1.357, 10.164], [3.353, 4.532, 0.011]], "Si": [[2.286, 1.855, 7.631], [6.104, 10.275, 1.414], [4.701, 0.65, 8.718], [2.768, 9.651, 0.376], [2.993, 4.066, 1.574], [3.427, 1.602, 4.955], [5.069, 5.945, 8.527], [8.699, 2.343, 4.452], [6.336, 8.018, 8.414], [9.242, 7.078, 2.071], [3.429, 8.344, 8.118], [0.056, 9.306, 1.65], [0.796, 4.174, 8.61], [3.244, 9.164, 5.027], [5.663, 8.2, 3.279], [4.999, 5.677, 2.425], [1.126, 2.897, 3.449], [6.513, 6.546, 0.69], [0.997, 0.091, 3.843], [5.502, 10.567, 6.477], [9.256, 8.627, 7.577], [5.804, 3.579, 4.196], [10.083, 0.809, 6.552], [8.895, 3.721, 6.943], [8.844, 2.786, 9.773], [3.604, 1.36, 0.743], [3.695, 3.51, 9.395], [2.283, 4.137, 5.96], [6.258, 2.971, 8.033], [8.304, 8.607, 10.35]], "Zr": [[0.868, 7.331, 10.035], [2.013, 7.252, 2.946], [10.089, 4.532, 1.791], [4.597, 6.713, 5.622], [0.032, 6.597, 6.228], [7.73, 5.663, 4.654], [9.083, 1.417, 1.884], [6.221, 3.003, 0.63], [8.105, 9.538, 4.285], [0.449, 0.144, 9.291]]}}, "run_times": ["melt and quench on the learned potential PET-MAD-S 1.6 (with VASP's single points, to correct its pressure), 6 runs (97 to 102 atoms): 5,364 to 7,292 s each on 4 vCPUs (AMD EPYC).", "r²SCAN+rVV10 relaxation in VASP, 6 runs (97 to 102 atoms): 173 to 358 s each on 16 vCPUs (AMD EPYC, Intel Xeon).", "r²SCAN response to a field in VASP, 4 runs (97 to 102 atoms): 667 to 1,352 s each on 16 vCPUs (AMD EPYC, Intel Xeon).", "r²SCAN+rVV10 force constants in VASP, 4 runs (97 to 102 atoms): 230 to 711 s each on 16 vCPUs (AMD EPYC).", "r²SCAN+rVV10 elastic constants in VASP, 6 runs (97 to 102 atoms): 410 to 778 s each on 16 vCPUs (AMD EPYC, Intel Xeon).", "HSE06 levels in VASP, 4 runs (97 to 102 atoms): 79 to 149 s each on 16 vCPUs (AMD EPYC, Intel Xeon).", "r²SCAN optical spectrum in VASP, 4 runs (97 to 102 atoms): 312 to 425 s each on 16 vCPUs (AMD EPYC)."]}